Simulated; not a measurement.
{"formula": "Na3NiH5", "space_group": "Cmcm", "property": "surface energy and band edges", "of": {"face": "(1 0 0)", "termination": "NaH, with NaNiH3 at 1.54 Å beneath it as cut"}, "method": {"name": "r²SCAN on a slab, with HSE06 for the band edges that are marked so", "program": "dft", "known_error": "In our tests on ten faces, ionisation energies were on average 0.4 eV off in HSE06 and 0.8 in r²SCAN, and up to 1.1 and 1.7 too low (MgO), and seven faces' affinities 0.3 and 0.4 eV off on average, and up to 0.9 and 1.2; the surface energy is untested."}, "notes": ["The cut breaks 39.2 Na–H (2.36 to 2.64 Å) bonds per nm², for the two new faces together.", "The slab is bare and stoichiometric. A learned potential (PET-OMat) chose its cut and starting positions, from which r²SCAN relaxed it, with its middle held. A reconstruction may have been missed."], "values": {"surface_energy_J_per_m2": 0.39, "ionisation_energy_eV": 1.82, "electron_affinity_eV": 1.25, "ionisation_energy_hse06_eV": 2.38, "electron_affinity_hse06_eV": 0.76, "gap_at_face_eV": 0.58, "tensile_surface_stress_averaged_over_directions_N_per_m": 0.2, "outer_atoms_move_out_from_slab_middle_A": {"H": -0.06, "Na": -0.18}}, "structure": {"cell": {"a": 7.536, "b": 6.89, "c": 7.402}, "sites": [["Na", "4c", 0, 0.1723, 0.25], ["Na", "8e", 0.2919, 0, 0], ["Ni", "4c", 0, 0.7472, 0.25], ["H", "4c", 0, 0.5069, 0.25], ["H", "8f", 0, 0.2048, 0.5494], ["H", "8g", 0.2002, 0.7722, 0.25]], "relaxed_in": "r²SCAN", "starting_structure": "a calculated one from the Open Quantum Materials Database", "slab": {"atoms": 90, "thickness_A": 18.8, "surface_cell": {"a": 6.89, "b": 7.4, "gamma": 90.0}}}, "ground_state": {"method": "r²SCAN", "program": "dft", "energy_above_hull_meV_per_atom": 9, "magnetic_order": "none"}, "notes_on_the_results": {"notes": ["The remaining notes are on the crystal's structure and ground state.", "At its size, the gap in r²SCAN is typically 20 to 40% too narrow, by our tests, and can be under half the real one."]}, "run_times": {"this_property": ["The learned potential PET-OMat, first guess at the structure, which DFT may not use (18 atoms): 12 s on 4 vCPUs (Intel Xeon).", "The learned potential PET-OMat, screening and relaxations of candidate slabs, 3 runs (at most 128 atoms): from 2.0 min (1 face) to 14 min (13 faces) on 16 vCPUs (AMD EPYC), summing to 20 min.", "r²SCAN relaxation in a fixed cell, 8 runs (cell with vacuum): from 20 s (54 atoms, 12 k-points, 5 steps) to 95 s (90 atoms, 15 k-points, 6 steps) on 16 vCPUs (Intel Xeon), summing to 7.6 min.", "r²SCAN single point, 11 runs (cell with vacuum): from 14 s (54 atoms, 8 k-points) to 86 s (90 atoms, 24 k-points) on 16 vCPUs (Intel Xeon), summing to 7.0 min.", "r²SCAN single point, 4 runs: from 20 s (18 atoms, 168 k-points) to 30 s (18 atoms, 216 k-points) on 4 vCPUs (Intel Xeon), summing to 1.7 min.", "r²SCAN single point with band energies, 4 runs (cell with vacuum): from 62 s (90 atoms, 20 k-points, bands at 16 k-points) to 1.8 min (72 atoms, 24 k-points, bands at 22 k-points) on 16 vCPUs (Intel Xeon), summing to 6.2 min.", "r²SCAN single point with band energies (18 atoms, 108 k-points, bands at 1 k-point): 8 s on 4 vCPUs (Intel Xeon).", "HSE06 single point, 5 runs: from 29 s (18 atoms, 108 k-points) to 3.1 min (54 atoms, 12 k-points, cell with vacuum) on 16 vCPUs, summing to 9.2 min.", "Together these used 13 vCPU-hours.", "These runs were for 4 cuts of its faces together."]}}